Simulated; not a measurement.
{"formula": "La3SbSe6", "space_group": "Cmc2_1", "property": "effective masses", "method": {"name": "r²SCAN+rVV10 without spin–orbit coupling or phonons, as the bare bands' conductivity masses, averaged over each edge's carriers at 300 K", "program": "The DFT code and BoltzTraP2 26.3.1", "known_error": "In our tests against HSE06 with spin–orbit coupling, r²SCAN's mean masses were 8% off for the electrons of 12 semiconductors and 13% off for the holes of nine, which were mostly too light."}, "notes": ["A carrier's mass is the harmonic mean over directions.", "The distance to the next band is the least at one k-point, among the states within 0.1 eV of the edge.", "Spin–orbit coupling on its heavy atoms can change the masses markedly.", "Coordinates of k are in the reciprocal axes of the conventional cell.", "The remaining notes are on the crystal's structure and ground state.", "The gap in r²SCAN+rVV10 is typically 20 to 30% too narrow, by our tests."], "caution": "Some of these results are doubtful; see the notes after them.", "structure": {"cell": {"a": 11.512, "b": 14.414, "c": 7.29}, "sites": [["La", "4a", 0, 0.098, 0], ["La", "8b", 0.1837, 0.3997, 0.0967], ["Sb", "4a", 0, 0.3242, 0.6155], ["Se", "4a", 0, 0.2663, 0.2505], ["Se", "4a", 0, 0.49, 0.8537], ["Se", "8b", 0.1643, 0.0294, 0.2967], ["Se", "8b", 0.1649, 0.2398, 0.801]], "relaxed_in": "r²SCAN+rVV10", "starting_structure": "a calculated one from the Alexandria database"}, "values": {"electron_mass_mₑ": 1.1, "electron_masses_by_direction_mₑ": {"along b": 0.88, "along a": 1.1, "along c": 1.3}, "electron_density_of_states_mass_mₑ": 1.8, "effective_density_of_conduction_states_at_300_K_per_cm3": 5.8e+19, "conduction_bottom_at": "near k = (0, 0, 0.28)", "distance_to_the_next_conduction_band_eV": 0.19, "hole_mass_mₑ": 2.4, "hole_masses_by_direction_mₑ": {"along c": 1.5, "along a": 3.4, "along b": 3.5}, "hole_density_of_states_mass_mₑ": 4.2, "effective_density_of_valence_states_at_300_K_per_cm3": 2.2e+20, "valence_top_at": "near k = (0.03, 1, 0.22)", "distance_to_the_next_valence_band_eV": 0.25}, "ground_state": {"method": "r²SCAN+rVV10", "program": "dft", "energy_above_hull_meV_per_atom": 63, "magnetic_order": "none"}, "notes_on_the_results": {"notes": ["HSE06 puts the conduction bottom at zone-boundary point k = (0, 1, 0), so the electrons' masses may differ from these."]}, "run_times": {"this_property": ["r²SCAN+rVV10 single point with band energies, 6 runs (20 atoms, 16 k-points): from 24 s (bands at 24 k-points) to 3.1 min (bands at 320 k-points) on 16 vCPUs (AMD EPYC), summing to 11 min.", "r²SCAN+rVV10 single point with band energies (20 atoms, 16 k-points, bands at 2 k-points): 25 s on 4 vCPUs (AMD EPYC).", "BoltzTraP2, band interpolation and Boltzmann transport (20 atoms, 7 bands, 508 irreducible k-points): 7 s on 4 vCPUs (Intel Xeon).", "Together these used 2.9 vCPU-hours."]}}